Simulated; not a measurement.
{"step": "Ru(dmbd)(CO)3* + O* → Ru(CH3C(CH)C(CH2)CH3)(CO)3* + OH*", "abbreviations": {"dmbd": "2,3-dimethylbutadiene, C6H10"}, "face": "Ru(0001)", "about": "Part of a network of reactions for the thermal atomic layer deposition of Ru on itself. The slab was cut from the crystal at rev-vdW-DF2's lattice (a = 2.711, c = 4.276 Å), and is 6.4 Å thick, with its lowest 50% of atoms held. In rev-vdW-DF2's tests of this slab with Cl, CO and an adatom, a finer k-mesh than the energies' moved an energy of adsorption by up to 0.01 eV (0.5%), a wider cell (where the site was the same) by 0.01 eV (0.6%), and more held layers by 0.07 eV (3.3%), where the percentages are of those energies' mean size.", "method": "Plane-wave PAW DFT in our DFT code. rev-vdW-DF2 made the structures and vibrations, from starts that learned potentials proposed, and r²SCAN+rVV10, optB88-vdW and RPBE are single points on those structures. optB88-vdW is close kin to rev-vdW-DF2, so their agreement shows little, and RPBE has no dispersion, so it binds large fragments too weakly. A star marks what is adsorbed. Each fragment is alone in its cell on a clean face, where a film that grows is crowded and rough. Energies are electronic, with no zero-point energy unless they say so. The slab is Ru100, with its lowest 50 atoms held, in a cell of 1.59 nm² by 25 Å, with a dipole correction. Its k-mesh is 2×2 shifted for structures and 3×3 shifted for energies, which are extrapolated from a Gaussian smearing of 0.2 eV. Each energy had a search for lower electronic states. rev-vdW-DF2's also tested for a magnet, and the other methods have spin only where it found one. Wavenumbers are with the slab held still, so by the reduced mass the stretch of a bond to one of its atoms is too low, by up to about half where that atom is much the lighter. Reactants and products are each at their lowest found, and apart, from runs that aren't among those timed here. For a metal complex that any cycle doses, a whole silane, H2, O2, O3 and N2O, that is only among the forms in which it lands from the gas. Atoms count as bonded within 1.22 times the sum of their covalent radii plus 0.1 Å, and hollows of different stacking aren't told apart.", "search": "The learned potential PET-MAD began 18 scans and 40 guesses with the bonds half made, and refined the lowest, which it also tried at 24 other places. Another learned potential climbed from 32 copies of the lowest tops. DFT tried 3 of the lowest paths, and a lower one may exist. Moves between sites and conformers are taken to be faster than the step. One calculator jumped between all these structures, which is the likely cause of any warning on its trajectory's energy.", "known_errors": ["Against 15 barriers of small molecules on Ru, Rh, Ir and NiAl, derived from measurements (three are those of functionals that match molecular beams, one of them RPBE), the mean absolute error was 0.41 eV (46% of the mean size) in rev-vdW-DF2, 0.50 (55%) in r²SCAN+rVV10, 0.35 (39%) in optB88-vdW and 0.16 (18%) in RPBE. On average rev-vdW-DF2 put the 7 from the gas 0.56 eV (77%) too low, the 5 splittings on the surface 0.29 eV (31%) too low and the 3 recombinations 0.28 eV (22%) too high. In rev-vdW-DF2, 29 differences between them of over 0.2 eV (0.87 on average) were 58% off, and 86% had the right sign. So rev-vdW-DF2 missed our pass mark (0.2 eV and 25%, with differences under 50% off and 85% right in sign). RPBE met it. Trends between faces are barely tested. No measured case had a halogen, a precursor or a large ligand, or was on Mo or a silicide.", "In all 26 whole reactions that were checked against tabulated enthalpies (of metal halides, carbonyls and RuO₄), all four methods put the way from the gaseous precursor to the film too far uphill, by a mean 1.6 to 1.9 eV a molecule (47% to 57% of the mean size). Their spread doesn't show this error, and how it's shared among the steps is unknown.", "A random 162 steps were searched again on PET-MAD alone, about three times as hard and from another seed. In rev-vdW-DF2 its top was over 0.1 eV lower (about 14% of a typical barrier) in 24, and that much higher in 11. Only 10 of the lower ones were converged saddles that lead to the products, and those were at most 0.5 eV lower.", "As a test of the program alone, VASP made r²SCAN+rVV10 single points on the same structures for 1099 steps of smaller fragments without spin. Its barriers differed from our DFT code's by a mean 0.004 eV (0.6% of their mean size), and by at most 0.03."], "outcome": "The top is a saddle that was converged on DFT's forces, with a negative curvature along its mode. DFT relaxations from its two sides gave the structures before and after it. Those could stop at 0.05 eV/Å, so either may be a shelf and no true minimum.", "top_above_the_reactants_eV": {"rev-vdW-DF2": 1.93, "r²SCAN+rVV10": 2.11, "optB88-vdW": 1.98, "RPBE": 1.68, "range": "0.43 eV, 22% of their mean size (0.18 eV without RPBE)"}, "reaction_energy_eV": {"rev-vdW-DF2": 0.4, "r²SCAN+rVV10": 0.4, "optB88-vdW": 0.51, "RPBE": 0.31, "range": "0.20 eV, 49% of their mean size (0.11 eV without RPBE)", "signs": "agree"}, "rates": {"about": "By transition-state theory, at kT/h over the highest in free energy of the top and the two sides, with no tunnelling, diffusion or count of equivalent paths. Where two fragments meet, a constant is per site, and is to be multiplied by both coverages. The adsorbate's atoms vibrate harmonically on a rigid slab, with imaginary modes and those under 50 cm⁻¹ raised to that, which understates the entropy of what is loosely bound.", "°C": [200, 300, 400], "forward": {"rev-vdW-DF2_zero_point_change_to_the_top_eV": -0.14, "rev-vdW-DF2_prefactor_over_the_top_at_300_°C_per_s": "4.1e+13", "log10_rate_constant_per_s": {"rev-vdW-DF2": [-5.6, -2.2, 0.2], "r²SCAN+rVV10": [-7.4, -3.7, -1.1], "optB88-vdW": [-6.1, -2.6, -0.1], "RPBE": [-2.9, 0.1, 2.1], "range": [4.5, 3.8, 3.2], "range_without_RPBE": [1.8, 1.5, 1.3]}}, "backward": {"rev-vdW-DF2_zero_point_change_to_the_top_eV": -0.05, "rev-vdW-DF2_prefactor_over_the_top_at_300_°C_per_s": "7.6e+11", "log10_rate_constant_per_s": {"rev-vdW-DF2": [-3.9, -1.2, 0.7], "r²SCAN+rVV10": [-5.8, -2.7, -0.5], "optB88-vdW": [-3.2, -0.6, 1.3], "RPBE": [-2.1, 0.3, 2.0], "range": [3.7, 3.0, 2.5], "range_without_RPBE": [2.6, 2.1, 1.8]}}}, "in_rev-vdW-DF2": {"apart": {"Ru(dmbd)(CO)3*": "Ru to 3 Ru; C to 1 Ru (×2); C to 3 Ru; C to 2 Ru; O to 1 Ru", "O*": "O to 3 Ru", "Ru(CH3C(CH)C(CH2)CH3)(CO)3*": "Ru to 3 Ru; C to 3 Ru (×2); C to 1 Ru (×3); O to 1 Ru", "OH*": "O to 3 Ru"}, "along_the_path": {"before": {"eV_against_the_top_on_the_structures_mesh": -1.34, "parting_C2–H4_Å": 1.12, "forming_H4–O24_Å": 2.91, "bonded": "Ru to 3 Ru; C to 3 Ru; O to 1 Ru (×2); C to 1 Ru; O to 3 Ru"}, "top": {"eV_against_the_top_on_the_structures_mesh": 0.0, "parting_C2–H4_Å": 1.35, "forming_H4–O24_Å": 1.32, "bonded": "Ru to 3 Ru; C to 1 Ru (×2); C to 3 Ru; O to 1 Ru; O to 2 Ru"}, "after": {"eV_against_the_top_on_the_structures_mesh": -0.79, "parting_C2–H4_Å": 2.67, "forming_H4–O24_Å": 0.98, "bonded": "Ru to 3 Ru; C to 2 Ru; C to 3 Ru; O to 1 Ru; C to 1 Ru; O to 2 Ru"}}, "at_the_top": {"bonds_to_the_slab_Å": {"Ru1–Ru(s)": [2.67, 2.87, 3.04], "C2–Ru(s)": [2.22], "C18–Ru(s)": [2.09, 2.13, 2.23], "O19–Ru(s)": [2.17], "C22–Ru(s)": [1.97], "O24–Ru(s)": [2.04, 2.04]}, "own_bonds_Å": {"Ru1–C2": 2.5, "C2–H4": 1.35, "Ru1–C5": 2.28, "C2–C5": 1.45, "C5–C6": 1.5, "Ru1–C10": 2.19, "C5–C10": 1.44, "Ru1–C11": 2.18, "C10–C11": 1.44, "C10–C14": 1.51, "Ru1–C18": 2.17, "C18–O19": 1.26, "Ru1–C20": 1.87, "C20–O21": 1.16, "Ru1–C22": 2.09, "C22–O23": 1.22}, "bader_charge_e": -1.62, "bader_charges_e": {"Ru1": 0.69, "C2": -0.41, "C5": -0.07, "C6": 0.02, "C10": -0.07, "C11": -0.12, "C14": 0.04, "C18": 0.33, "O19": -1.05, "C20": 0.94, "O21": -1.1, "C22": 0.61, "O23": -1.11, "O24": -0.91}, "work_function_eV": {"clean": 5.29, "with_it": 4.67}, "d_band_centre_of_the_bonded_atoms_when_clean_eV": -1.46, "largest_move_of_a_slab_atom_Å": 0.13, "wavenumbers_cm-1": "1453i 39 57 60 83 101 110 119 136 152 157 176 180 192 208 237 250 283 303 306 336 346 354 379 382 388 411 446 462 478 482 492 502 509 540 574 609 726 754 781 893 926 957 978 997 1018 1061 1102 1193 1231 1268 1325 1346 1351 1369 1370 1401 1414 1444 1446 1462 1581 1974 2839 2944 2952 2977 3011 3037 3040 3049 3114", "structure_Å": "Ru1 0.00 0.00 2.40; C2 0.57 2.42 2.20; H3 1.64 2.33 2.46; H4 0.36 3.73 1.91; C5 -0.33 2.07 3.28; C6 -1.64 2.79 3.40; H7 -1.48 3.72 3.98; H8 -2.01 3.11 2.41; H9 -2.42 2.20 3.89; C10 0.10 1.12 4.28; C11 1.34 0.44 4.05; H12 2.21 0.95 3.62; H13 1.60 -0.37 4.74; C14 -0.74 0.82 5.49; H15 -0.41 -0.12 5.96; H16 -0.62 1.62 6.23; H17 -1.81 0.73 5.26; C18 1.60 -1.14 1.48; O19 2.52 -1.73 2.11; C20 -0.54 -1.58 3.25; O21 -0.87 -2.50 3.86; C22 -1.99 0.21 1.79; O23 -3.10 0.22 2.30; O24 0.26 5.01 1.61; Ru(s) 0.21 -2.01 0.12; Ru(s) -1.16 0.34 0.01; Ru(s) 1.61 0.39 0.06; Ru(s) 0.26 2.65 0.02; Ru(s) 3.02 -2.03 0.02; Ru(s) 1.57 5.04 0.04; Ru(s) -1.07 5.04 0.07"}}, "notes": ["Whatever has over nine atoms other than H is in a wider cell than the rest. Each energy is taken against its own cell's clean slab."], "notes_on_the_results": {"doubts": ["Ru(dmbd)(CO)3* has a ligand that touches its Ru only by another atom than the usual C, which is 2.70 Å away."]}, "run_times": ["a search for a fragment's poses with the learned potential PET-MAD (123 atoms): 978 s on 16 vCPUs (AMD EPYC).", "a search for a step's saddles with the learned potential PET-MAD (124 atoms): 827 s on 16 vCPUs (AMD EPYC).", "rev-vdW-DF2 search for a saddle and its ends in our DFT code, with the learned potential PET-MAD choosing the steps, 2 runs (124 atoms): 1,114 to 1,359 s each on 16 vCPUs (AMD EPYC).", "rev-vdW-DF2 relaxation of a slab in our DFT code (100 atoms): 82 s on 16 vCPUs (AMD EPYC).", "rev-vdW-DF2 single point on a slab in our DFT code, with a search for lower electronic states, 3 runs (100 to 124 atoms): 47 to 779 s each on 16 vCPUs (AMD EPYC).", "r²SCAN+rVV10 single point on a slab in our DFT code, with a search for lower electronic states, 2 runs (100 to 124 atoms): 266 to 337 s each on 16 vCPUs (AMD EPYC).", "optB88-vdW single point on a slab in our DFT code, with a search for lower electronic states, 2 runs (100 to 124 atoms): 78 to 122 s each on 16 vCPUs (AMD EPYC).", "RPBE single point on a slab in our DFT code, with a search for lower electronic states, 2 runs (100 to 124 atoms): 54 to 104 s each on 16 vCPUs (AMD EPYC).", "searches for saddles and their ends with a learned potential, and not DFT (124 atoms): 20 s on one shared H100.", "rev-vdW-DF2 force constants of an adsorbate by finite differences in our DFT code, 4 runs (124 atoms): 1,085 to 1,687 s each on 16 vCPUs (AMD EPYC)."]}